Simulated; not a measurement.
{"material": "amorphous B₀.₆Nd₀.₄O₁.₅ on GaN", "family": "amorphous insulators on GaN and silicon carbide", "design": {"channel": "GaN", "host": "B", "guest": "Nd", "share": 0.4, "nitrogen": 0}, "what": "one periodic stack of amorphous B₀.₆Nd₀.₄O₁.₅ and GaN(0001), with two interfaces", "formula": "Ga120Nd19B29H18N120O81", "method": "Quenched from the melt with the learned potential PET-MAD, and partly relaxed in r²SCAN (our DFT code) with the channel's inner planes held. The barriers use this stack's line-up, HSE06 edges for the channel, and dielectric-dependent PBE0 edges for the vibrating glass. The channel is two mirrored halves, whose backs are capped with hydrogen and face each other across a gap.", "check_against_measurements": {"summary": "Barriers for holes were compared with 18 photoemission values from three groups, mostly of simple oxides on GaN. A change of insulator within one group's values was 0.63 eV off, against 1.03 eV for predicting no change, but among the metal oxides alone it was hardly better than predicting no change. Barriers for electrons failed the same check (1.6 eV off, no better than no change), and oxynitrides, the interface's own dipole and the other properties are unchecked.", "properties": {"barrier for holes": {"bar": "missed, with an error in a change of 0.63 eV, where 0.5 was allowed and predicting no change gives 1.03", "least_change_taken_as_resolved": "0.65 eV"}}, "failed": {"barrier for electrons": "an error in a change of 1.63 eV, against a bar of 0.50 and 1.60 for predicting no change"}}, "known_limit": "Against 12 measured cases on GaN and SiC, ten of this method's conduction edges were within about 0.8 eV, as often high as low. MgO's was about 3 eV too low, and that of an oxide of Al and Ti 1.5 eV too high. So a change in the barrier for electrons between insulators was no better than predicting none. Where our DFT code holds a lanthanide's 4f shell in the core, it uses pslibrary's PAW files with an added f projector. That projector was set by agreement with VASP, so a repeat in VASP isn't wholly independent.", "caveats": ["The learned potential treated Nd as La. DFT has Nd with its 4f shell in the core, so the edges leave out any 4f levels.", "By our own rule, a cell is partly crystallised if its cations' strongest Bragg peak is over half a perfect crystal's. Glassy ones have 0.15 to 0.4 of it, and some lie between.", "The hybrid's gaps of these glasses can miss those of real films by about 2 eV either way. Silica's is 9.9 eV against a measured 8.9 (Afanas'ev and Stesmans, 2000), and MgO's barriers on GaN are 2.3 eV for holes and 0.1 for electrons, against a measured 1.2 and 2.8 (Supardan and colleagues, 2019)."], "quench_ps": 13.8, "partly_crystallised": false, "strongest_bragg_peak_of_the_cations": 0.211, "barriers_ev": {"electrons": 3.292, "holes": 0.693}, "r2scan_gap_at_one_k_point_ev": 1.859, "largest_force_left_ev_angstrom": 0.304, "structure_from_learned_potential": {"lattice_angstrom": [[9.567, 5.524, 0.0], [-9.567, 5.524, 0.0], [0.0, 0.0, 47.057]], "sites_fractional": [["Ga", 0.0008, 0.5006, 0.5963], ["Ga", 0.1577, 0.8235, 0.5923], ["Ga", 0.0024, 0.9991, 0.5951], ["Ga", 0.1568, 0.3212, 0.5973], ["Ga", 0.3356, 0.6613, 0.5947], ["Ga", 0.334, 0.1698, 0.5979], ["Ga", 0.4934, 0.4949, 0.5928], ["Ga", 0.668, 0.8446, 0.5974], ["Ga", 0.4845, 0.9911, 0.5989], ["Ga", 0.6656, 0.3351, 0.5951], ["Ga", 0.8285, 0.6626, 0.5968], ["Ga", 0.8282, 0.1671, 0.5955], ["N", 0.1698, 0.6619, 0.5817], ["N", 0.3245, 0.9976, 0.5829], ["N", 0.1673, 0.1645, 0.5822], ["N", 0.3219, 0.4891, 0.5817], ["N", 0.4994, 0.8337, 0.5829], ["N", 0.4985, 0.3314, 0.5815], ["N", 0.663, 0.6714, 0.5842], ["N", 0.8353, 0.0027, 0.5829], ["N", 0.6557, 0.1609, 0.5839], ["N", 0.8354, 0.5012, 0.5822], ["N", 0.9907, 0.8289, 0.5818], ["N", 0.9959, 0.3322, 0.5832], ["Ga", 0.1672, 0.6654, 0.5404], ["Ga", 0.3333, 0.0008, 0.5414], ["Ga", 0.1677, 0.167, 0.541], ["Ga", 0.3308, 0.498, 0.5406], ["Ga", 0.5004, 0.8342, 0.5413], ["Ga", 0.4993, 0.3321, 0.5405], ["Ga", 0.667, 0.6684, 0.5415], ["Ga", 0.8336, 0.0002, 0.5411], ["Ga", 0.6644, 0.1654, 0.5417], ["Ga", 0.834, 0.5005, 0.5409], ["Ga", 0.9981, 0.8329, 0.5405], ["Ga", 0.0, 0.3335, 0.5413], ["N", 0.0, 0.5, 0.5275], ["N", 0.1667, 0.8333, 0.5275], ["N", 0.0, 0.0, 0.5275], ["N", 0.1667, 0.3333, 0.5275], ["N", 0.3333, 0.6667, 0.5275], ["N", 0.3333, 0.1667, 0.5275], ["N", 0.5, 0.5, 0.5275], ["N", 0.6667, 0.8333, 0.5275], ["N", 0.5, 0.0, 0.5275], ["N", 0.6667, 0.3333, 0.5275], ["N", 0.8333, 0.6667, 0.5275], ["N", 0.8333, 0.1667, 0.5275], ["Ga", 0.0, 0.5, 0.4859], ["Ga", 0.1667, 0.8333, 0.4859], ["Ga", 0.0, 0.0, 0.4859], ["Ga", 0.1667, 0.3333, 0.4859], ["Ga", 0.3333, 0.6667, 0.4859], ["Ga", 0.3333, 0.1667, 0.4859], ["Ga", 0.5, 0.5, 0.4859], ["Ga", 0.6667, 0.8333, 0.4859], ["Ga", 0.5, 0.0, 0.4859], ["Ga", 0.6667, 0.3333, 0.4859], ["Ga", 0.8333, 0.6667, 0.4859], ["Ga", 0.8333, 0.1667, 0.4859], ["N", 0.1667, 0.6667, 0.4723], ["N", 0.3333, 1.0, 0.4723], ["N", 0.1667, 0.1667, 0.4723], ["N", 0.3333, 0.5, 0.4723], ["N", 0.5, 0.8333, 0.4723], ["N", 0.5, 0.3333, 0.4723], ["N", 0.6667, 0.6667, 0.4723], ["N", 0.8333, 1.0, 0.4723], ["N", 0.6667, 0.1667, 0.4723], ["N", 0.8333, 0.5, 0.4723], ["N", 0.0, 0.8333, 0.4723], ["N", 1.0, 0.3333, 0.4723], ["Ga", 0.1667, 0.6667, 0.4307], ["Ga", 0.3333, 1.0, 0.4307], ["Ga", 0.1667, 0.1667, 0.4307], ["Ga", 0.3333, 0.5, 0.4307], ["Ga", 0.5, 0.8333, 0.4307], ["Ga", 0.5, 0.3333, 0.4307], ["Ga", 0.6667, 0.6667, 0.4307], ["Ga", 0.8333, 1.0, 0.4307], ["Ga", 0.6667, 0.1667, 0.4307], ["Ga", 0.8333, 0.5, 0.4307], ["Ga", 0.0, 0.8333, 0.4307], ["Ga", 1.0, 0.3333, 0.4307], ["N", 0.0, 0.5, 0.4171], ["N", 0.1667, 0.8333, 0.4171], ["N", 0.0, 0.0, 0.4171], ["N", 0.1667, 0.3333, 0.4171], ["N", 0.3333, 0.6667, 0.4171], ["N", 0.3333, 0.1667, 0.4171], ["N", 0.5, 0.5, 0.4171], ["N", 0.6667, 0.8333, 0.4171], ["N", 0.5, 0.0, 0.4171], ["N", 0.6667, 0.3333, 0.4171], ["N", 0.8333, 0.6667, 0.4171], ["N", 0.8333, 0.1667, 0.4171], ["Ga", 0.0, 0.5, 0.3755], ["Ga", 0.1667, 0.8333, 0.3755], ["Ga", 0.0, 0.0, 0.3755], ["Ga", 0.1667, 0.3333, 0.3755], ["Ga", 0.3333, 0.6667, 0.3755], ["Ga", 0.3333, 0.1667, 0.3755], ["Ga", 0.5, 0.5, 0.3755], ["Ga", 0.6667, 0.8333, 0.3755], ["Ga", 0.5, 0.0, 0.3755], ["Ga", 0.6667, 0.3333, 0.3755], ["Ga", 0.8333, 0.6667, 0.3755], ["Ga", 0.8333, 0.1667, 0.3755], ["N", 0.1667, 0.6667, 0.3619], ["N", 0.3333, 1.0, 0.3619], ["N", 0.1667, 0.1667, 0.3619], ["N", 0.3333, 0.5, 0.3619], ["N", 0.5, 0.8333, 0.3619], ["N", 0.5, 0.3333, 0.3619], ["N", 0.6667, 0.6667, 0.3619], ["N", 0.8333, 1.0, 0.3619], ["N", 0.6667, 0.1667, 0.3619], ["N", 0.8333, 0.5, 0.3619], ["N", 0.0, 0.8333, 0.3619], ["N", 1.0, 0.3333, 0.3619], ["H", 0.3333, 1.0, 0.3402], ["H", 0.1667, 0.1667, 0.3402], ["H", 0.3333, 0.5, 0.3402], ["H", 0.5, 0.8333, 0.3402], ["H", 0.6667, 0.6667, 0.3402], ["H", 0.6667, 0.1667, 0.3402], ["H", 0.8333, 0.5, 0.3402], ["H", 0.0, 0.8333, 0.3402], ["H", 1.0, 0.3333, 0.3402], ["Ga", 0.0063, 0.496, 0.9964], ["Ga", 0.1706, 0.8289, 0.997], ["Ga", 0.0014, 0.9916, 0.0014], ["Ga", 0.1637, 0.3258, 0.0037], ["Ga", 0.3361, 0.6579, 0.0014], ["Ga", 0.3302, 0.1666, 0.0002], ["Ga", 0.499, 0.4977, 0.0014], ["Ga", 0.6642, 0.8296, 0.0073], ["Ga", 0.4984, 0.9965, 0.0011], ["Ga", 0.6661, 0.3263, 0.0017], ["Ga", 0.8361, 0.669, 0.9994], ["Ga", 0.8306, 0.1649, 0.0024], ["N", 0.1699, 0.663, 0.0125], ["N", 0.3329, 0.9997, 0.0124], ["N", 0.1629, 0.158, 0.0154], ["N", 0.3314, 0.4917, 0.0155], ["N", 0.4979, 0.8301, 0.0147], ["N", 0.5005, 0.3313, 0.0133], ["N", 0.6666, 0.6636, 0.0145], ["N", 0.8338, 0.9971, 0.0133], ["N", 0.6649, 0.1618, 0.0163], ["N", 0.836, 0.4988, 0.0107], ["N", 0.0048, 0.8272, 0.014], ["N", 0.9976, 0.3297, 0.0142], ["Ga", 0.1663, 0.6663, 0.0543], ["Ga", 0.3323, 0.9996, 0.0546], ["Ga", 0.1667, 0.1654, 0.0562], ["Ga", 0.3332, 0.4993, 0.0563], ["Ga", 0.4982, 0.8332, 0.0565], ["Ga", 0.4997, 0.3325, 0.0553], ["Ga", 0.667, 0.6647, 0.0563], ["Ga", 0.8352, 0.0014, 0.0561], ["Ga", 0.6662, 0.1661, 0.0565], ["Ga", 0.8349, 0.5001, 0.0541], ["Ga", 0.0015, 0.8322, 0.0551], ["Ga", 0.9998, 0.3342, 0.0555], ["N", 0.0, 0.5, 0.0688], ["N", 0.1667, 0.8333, 0.0688], ["N", 0.0, 0.0, 0.0688], ["N", 0.1667, 0.3333, 0.0688], ["N", 0.3333, 0.6667, 0.0688], ["N", 0.3333, 0.1667, 0.0688], ["N", 0.5, 0.5, 0.0688], ["N", 0.6667, 0.8333, 0.0688], ["N", 0.5, 0.0, 0.0688], ["N", 0.6667, 0.3333, 0.0688], ["N", 0.8333, 0.6667, 0.0688], ["N", 0.8333, 0.1667, 0.0688], ["Ga", 0.0, 0.5, 0.1104], ["Ga", 0.1667, 0.8333, 0.1104], ["Ga", 0.0, 0.0, 0.1104], ["Ga", 0.1667, 0.3333, 0.1104], ["Ga", 0.3333, 0.6667, 0.1104], ["Ga", 0.3333, 0.1667, 0.1104], ["Ga", 0.5, 0.5, 0.1104], ["Ga", 0.6667, 0.8333, 0.1104], ["Ga", 0.5, 0.0, 0.1104], ["Ga", 0.6667, 0.3333, 0.1104], ["Ga", 0.8333, 0.6667, 0.1104], ["Ga", 0.8333, 0.1667, 0.1104], ["N", 0.1667, 0.6667, 0.124], ["N", 0.3333, 1.0, 0.124], ["N", 0.1667, 0.1667, 0.124], ["N", 0.3333, 0.5, 0.124], ["N", 0.5, 0.8333, 0.124], ["N", 0.5, 0.3333, 0.124], ["N", 0.6667, 0.6667, 0.124], ["N", 0.8333, 1.0, 0.124], ["N", 0.6667, 0.1667, 0.124], ["N", 0.8333, 0.5, 0.124], ["N", 0.0, 0.8333, 0.124], ["N", 1.0, 0.3333, 0.124], ["Ga", 0.1667, 0.6667, 0.1656], ["Ga", 0.3333, 1.0, 0.1656], ["Ga", 0.1667, 0.1667, 0.1656], ["Ga", 0.3333, 0.5, 0.1656], ["Ga", 0.5, 0.8333, 0.1656], ["Ga", 0.5, 0.3333, 0.1656], ["Ga", 0.6667, 0.6667, 0.1656], ["Ga", 0.8333, 1.0, 0.1656], ["Ga", 0.6667, 0.1667, 0.1656], ["Ga", 0.8333, 0.5, 0.1656], ["Ga", 0.0, 0.8333, 0.1656], ["Ga", 1.0, 0.3333, 0.1656], ["N", 0.0, 0.5, 0.1792], ["N", 0.1667, 0.8333, 0.1792], ["N", 0.0, 0.0, 0.1792], ["N", 0.1667, 0.3333, 0.1792], ["N", 0.3333, 0.6667, 0.1792], ["N", 0.3333, 0.1667, 0.1792], ["N", 0.5, 0.5, 0.1792], ["N", 0.6667, 0.8333, 0.1792], ["N", 0.5, 0.0, 0.1792], ["N", 0.6667, 0.3333, 0.1792], ["N", 0.8333, 0.6667, 0.1792], ["N", 0.8333, 0.1667, 0.1792], ["Ga", 0.0, 0.5, 0.2208], ["Ga", 0.1667, 0.8333, 0.2208], ["Ga", 0.0, 0.0, 0.2208], ["Ga", 0.1667, 0.3333, 0.2208], ["Ga", 0.3333, 0.6667, 0.2208], ["Ga", 0.3333, 0.1667, 0.2208], ["Ga", 0.5, 0.5, 0.2208], ["Ga", 0.6667, 0.8333, 0.2208], ["Ga", 0.5, 0.0, 0.2208], ["Ga", 0.6667, 0.3333, 0.2208], ["Ga", 0.8333, 0.6667, 0.2208], ["Ga", 0.8333, 0.1667, 0.2208], ["N", 0.1667, 0.6667, 0.2344], ["N", 0.3333, 1.0, 0.2344], ["N", 0.1667, 0.1667, 0.2344], ["N", 0.3333, 0.5, 0.2344], ["N", 0.5, 0.8333, 0.2344], ["N", 0.5, 0.3333, 0.2344], ["N", 0.6667, 0.6667, 0.2344], ["N", 0.8333, 1.0, 0.2344], ["N", 0.6667, 0.1667, 0.2344], ["N", 0.8333, 0.5, 0.2344], ["N", 0.0, 0.8333, 0.2344], ["N", 1.0, 0.3333, 0.2344], ["H", 0.3333, 1.0, 0.256], ["H", 0.1667, 0.1667, 0.256], ["H", 0.3333, 0.5, 0.256], ["H", 0.5, 0.8333, 0.256], ["H", 0.6667, 0.6667, 0.256], ["H", 0.6667, 0.1667, 0.256], ["H", 0.8333, 0.5, 0.256], ["H", 0.0, 0.8333, 0.256], ["H", 1.0, 0.3333, 0.256], ["O", 0.5027, 0.6207, 0.671], ["Nd", 0.5442, 0.0359, 0.7778], ["B", 0.4481, 0.5842, 0.6446], ["O", 0.0231, 0.5217, 0.636], ["B", 0.6893, 0.0241, 0.7035], ["B", 0.2112, 0.2306, 0.9498], ["O", 0.1047, 0.2631, 0.6356], ["O", 0.4318, 0.4164, 0.7712], ["O", 0.9144, 0.5775, 0.7595], ["B", 0.6556, 0.1469, 0.9614], ["Nd", 0.1782, 0.978, 0.9223], ["O", 0.7967, 0.0689, 0.761], ["O", 0.9856, 0.9626, 0.9625], ["O", 0.5639, 0.9981, 0.7221], ["O", 0.2735, 0.8546, 0.8576], ["O", 0.8674, 0.0627, 0.9045], ["O", 0.3147, 0.4765, 0.7381], ["O", 0.2013, 0.0942, 0.792], ["O", 0.1909, 0.8284, 0.9585], ["B", 0.6036, 0.8313, 0.8098], ["B", 0.8869, 0.8387, 0.9496], ["O", 0.0275, 0.7906, 0.8526], ["Nd", 0.1744, 0.3237, 0.7798], ["B", 0.421, 0.4435, 0.7435], ["O", 0.6336, 0.2604, 0.9638], ["O", 0.566, 0.4003, 0.8753], ["O", 0.8108, 0.166, 0.6347], ["Nd", 0.279, 0.2784, 0.8743], ["Nd", 0.8506, 0.5105, 0.8729], ["O", 0.8954, 0.9119, 0.8506], ["Nd", 0.4665, 0.0823, 0.8571], ["O", 0.451, 0.5245, 0.8637], ["O", 0.8682, 0.8547, 0.921], ["O", 0.3005, 0.1871, 0.9611], ["B", 0.039, 0.3719, 0.8737], ["O", 0.015, 0.2526, 0.7418], ["B", 0.1713, 0.0454, 0.7149], ["O", 0.1108, 0.752, 0.8961], ["O", 0.0422, 0.4819, 0.9589], ["O", 0.821, 0.7122, 0.9622], ["B", 0.1531, 0.0023, 0.7679], ["O", 0.4613, 0.4811, 0.6315], ["Nd", 0.6862, 0.4869, 0.7601], ["Nd", 0.2438, 0.9673, 0.6601], ["B", 0.4081, 0.5485, 0.9496], ["O", 0.7314, 0.9475, 0.8036], ["O", 0.1642, 0.5379, 0.714], ["B", 0.5641, 0.5092, 0.8619], ["O", 0.6879, 0.598, 0.8472], ["O", 0.3389, 0.8954, 0.6988], ["O", 0.8013, 0.4258, 0.8243], ["O", 0.4236, 0.781, 0.8993], ["O", 0.4249, 0.9394, 0.6359], ["O", 0.0946, 0.8649, 0.7699], ["O", 0.4931, 0.5028, 0.9624], ["Nd", 0.9997, 0.6644, 0.8013], ["B", 0.7197, 0.3, 0.8119], ["O", 0.1698, 0.2007, 0.9224], ["B", 0.8001, 0.9257, 0.9107], ["O", 0.6767, 0.1732, 0.8264], ["O", 0.2315, 0.3929, 0.6907], ["O", 0.1708, 0.0801, 0.7435], ["B", 0.0355, 0.131, 0.6479], ["B", 0.4178, 0.9374, 0.7228], ["O", 0.6852, 0.9101, 0.6381], ["O", 0.8359, 0.6572, 0.7084], ["O", 0.1151, 0.5834, 0.8366], ["B", 0.1444, 0.8011, 0.8688], ["Nd", 0.0759, 0.6987, 0.7235], ["O", 0.0966, 0.7687, 0.6292], ["O", 0.0178, 0.007, 0.6351], ["B", 0.1394, 0.5105, 0.8152], ["O", 0.0784, 0.4871, 0.7896], ["B", 0.562, 0.8672, 0.8941], ["O", 0.4869, 0.8402, 0.8105], ["B", 0.0757, 0.6569, 0.6463], ["B", 0.2392, 0.4723, 0.7135], ["O", 0.115, 0.0097, 0.8756], ["B", 0.8024, 0.5342, 0.6951], ["Nd", 0.4645, 0.8132, 0.6716], ["O", 0.9523, 0.1463, 0.8021], ["O", 0.5466, 0.0145, 0.9629], ["Nd", 0.9909, 0.3454, 0.6801], ["O", 0.3869, 0.6492, 0.9643], ["O", 0.6893, 0.4836, 0.6756], ["O", 0.509, 0.4432, 0.7235], ["O", 0.8101, 0.1506, 0.7143], ["O", 0.7933, 0.1721, 0.9631], ["O", 0.698, 0.8995, 0.7023], ["O", 0.2811, 0.1349, 0.6985], ["B", 0.6926, 0.6634, 0.8214], ["O", 0.3778, 0.0415, 0.8076], ["O", 0.5991, 0.7145, 0.8206], ["Nd", 0.2263, 0.6587, 0.9286], ["O", 0.3416, 0.1777, 0.6368], ["O", 0.6655, 0.0568, 0.6738], ["O", 0.1122, 0.6918, 0.6734], ["O", 0.7956, 0.6335, 0.6364], ["O", 0.7675, 0.4313, 0.9144], ["O", 0.6568, 0.844, 0.9093], ["Nd", 0.844, 0.8465, 0.679], ["B", 0.304, 0.1086, 0.811], ["O", 0.3932, 0.144, 0.9011], ["O", 0.3452, 0.4987, 0.925], ["Nd", 0.4178, 0.3522, 0.6762], ["O", 0.0707, 0.9203, 0.7035], ["O", 0.0791, 0.2855, 0.8613], ["O", 0.6655, 0.2864, 0.7844], ["O", 0.8713, 0.4647, 0.7002], ["O", 0.3551, 0.9114, 0.7485], ["O", 0.124, 0.4793, 0.8918], ["Nd", 0.8419, 0.0926, 0.8513], ["B", 0.0087, 0.9105, 0.8594], ["O", 0.9761, 0.1123, 0.6739], ["Nd", 0.9815, 0.2842, 0.9288], ["B", 0.7222, 0.4977, 0.6464], ["B", 0.8813, 0.1615, 0.739], ["O", 0.8963, 0.3173, 0.8765], ["O", 0.3322, 0.1908, 0.8346], ["Nd", 0.5534, 0.3593, 0.9261], ["Nd", 0.3605, 0.6762, 0.8507], ["B", 0.7237, 0.0456, 0.6483], ["O", 0.6011, 0.9607, 0.872], ["B", 0.8383, 0.0585, 0.788], ["O", 0.3762, 0.646, 0.6331], ["O", 0.7654, 0.6594, 0.7993], ["O", 0.244, 0.4785, 0.8204], ["O", 0.149, 0.2897, 0.9654], ["O", 0.6729, 0.3754, 0.6329]]}, "structure_after_r2scan": {"lattice_angstrom": [[9.567, 5.524, 0.0], [-9.567, 5.524, 0.0], [0.0, 0.0, 47.057]], "sites_fractional": [["Ga", 0.0036, 0.5048, 0.5971], ["Ga", 0.1596, 0.8277, 0.5933], ["Ga", 0.0035, 0.0021, 0.5953], ["Ga", 0.159, 0.3248, 0.5973], ["Ga", 0.3381, 0.6653, 0.5951], ["Ga", 0.3355, 0.1728, 0.5989], ["Ga", 0.494, 0.4968, 0.5944], ["Ga", 0.6698, 0.8478, 0.5976], ["Ga", 0.4866, 0.9944, 0.5987], ["Ga", 0.6671, 0.3377, 0.5951], ["Ga", 0.8286, 0.6643, 0.5973], ["Ga", 0.8308, 0.1709, 0.5955], ["N", 0.1718, 0.6661, 0.582], ["N", 0.3259, 0.0007, 0.5831], ["N", 0.1686, 0.1672, 0.5822], ["N", 0.3243, 0.4925, 0.5821], ["N", 0.5016, 0.8367, 0.5827], ["N", 0.4995, 0.3347, 0.5818], ["N", 0.6631, 0.6729, 0.5844], ["N", 0.8368, 0.0058, 0.5827], ["N", 0.6583, 0.164, 0.5837], ["N", 0.8381, 0.5044, 0.5823], ["N", 0.9916, 0.831, 0.5821], ["N", 0.9983, 0.3364, 0.5832], ["Ga", 0.1674, 0.6659, 0.5408], ["Ga", 0.3332, 0.0013, 0.5417], ["Ga", 0.168, 0.1673, 0.5413], ["Ga", 0.3312, 0.4983, 0.541], ["Ga", 0.5008, 0.8346, 0.5414], ["Ga", 0.4991, 0.3326, 0.541], ["Ga", 0.6666, 0.6684, 0.542], ["Ga", 0.8338, 0.0005, 0.5412], ["Ga", 0.6645, 0.1657, 0.5418], ["Ga", 0.8346, 0.501, 0.5412], ["Ga", 0.9981, 0.8329, 0.5409], ["Ga", 0.0004, 0.3343, 0.5416], ["N", 0.0, 0.5, 0.5275], ["N", 0.1667, 0.8333, 0.5275], ["N", 0.0, 0.0, 0.5275], ["N", 0.1667, 0.3333, 0.5275], ["N", 0.3333, 0.6667, 0.5275], ["N", 0.3333, 0.1667, 0.5275], ["N", 0.5, 0.5, 0.5275], ["N", 0.6667, 0.8333, 0.5275], ["N", 0.5, 0.0, 0.5275], ["N", 0.6667, 0.3333, 0.5275], ["N", 0.8333, 0.6667, 0.5275], ["N", 0.8333, 0.1667, 0.5275], ["Ga", 0.0, 0.5, 0.4859], ["Ga", 0.1667, 0.8333, 0.4859], ["Ga", 0.0, 0.0, 0.4859], ["Ga", 0.1667, 0.3333, 0.4859], ["Ga", 0.3333, 0.6667, 0.4859], ["Ga", 0.3333, 0.1667, 0.4859], ["Ga", 0.5, 0.5, 0.4859], ["Ga", 0.6667, 0.8333, 0.4859], ["Ga", 0.5, 0.0, 0.4859], ["Ga", 0.6667, 0.3333, 0.4859], ["Ga", 0.8333, 0.6667, 0.4859], ["Ga", 0.8333, 0.1667, 0.4859], ["N", 0.1667, 0.6667, 0.4723], ["N", 0.3333, 1.0, 0.4723], ["N", 0.1667, 0.1667, 0.4723], ["N", 0.3333, 0.5, 0.4723], ["N", 0.5, 0.8333, 0.4723], ["N", 0.5, 0.3333, 0.4723], ["N", 0.6667, 0.6667, 0.4723], ["N", 0.8333, 1.0, 0.4723], ["N", 0.6667, 0.1667, 0.4723], ["N", 0.8333, 0.5, 0.4723], ["N", 0.0, 0.8333, 0.4723], ["N", 1.0, 0.3333, 0.4723], ["Ga", 0.1667, 0.6667, 0.4307], ["Ga", 0.3333, 1.0, 0.4307], ["Ga", 0.1667, 0.1667, 0.4307], ["Ga", 0.3333, 0.5, 0.4307], ["Ga", 0.5, 0.8333, 0.4307], ["Ga", 0.5, 0.3333, 0.4307], ["Ga", 0.6667, 0.6667, 0.4307], ["Ga", 0.8333, 1.0, 0.4307], ["Ga", 0.6667, 0.1667, 0.4307], ["Ga", 0.8333, 0.5, 0.4307], ["Ga", 0.0, 0.8333, 0.4307], ["Ga", 1.0, 0.3333, 0.4307], ["N", 0.0, 0.5, 0.4171], ["N", 0.1667, 0.8333, 0.4171], ["N", 0.0, 0.0, 0.4171], ["N", 0.1667, 0.3333, 0.4171], ["N", 0.3333, 0.6667, 0.4171], ["N", 0.3333, 0.1667, 0.4171], ["N", 0.5, 0.5, 0.4171], ["N", 0.6667, 0.8333, 0.4171], ["N", 0.5, 0.0, 0.4171], ["N", 0.6667, 0.3333, 0.4171], ["N", 0.8333, 0.6667, 0.4171], ["N", 0.8333, 0.1667, 0.4171], ["Ga", 0.0, 0.5, 0.3755], ["Ga", 0.1667, 0.8333, 0.3755], ["Ga", 0.0, 0.0, 0.3755], ["Ga", 0.1667, 0.3333, 0.3755], ["Ga", 0.3333, 0.6667, 0.3755], ["Ga", 0.3333, 0.1667, 0.3755], ["Ga", 0.5, 0.5, 0.3755], ["Ga", 0.6667, 0.8333, 0.3755], ["Ga", 0.5, 0.0, 0.3755], ["Ga", 0.6667, 0.3333, 0.3755], ["Ga", 0.8333, 0.6667, 0.3755], ["Ga", 0.8333, 0.1667, 0.3755], ["N", 0.1667, 0.6667, 0.3619], ["N", 0.3333, 1.0, 0.3619], ["N", 0.1667, 0.1667, 0.3619], ["N", 0.3333, 0.5, 0.3619], ["N", 0.5, 0.8333, 0.3619], ["N", 0.5, 0.3333, 0.3619], ["N", 0.6667, 0.6667, 0.3619], ["N", 0.8333, 1.0, 0.3619], ["N", 0.6667, 0.1667, 0.3619], ["N", 0.8333, 0.5, 0.3619], ["N", 0.0, 0.8333, 0.3619], ["N", 1.0, 0.3333, 0.3619], ["H", 0.3333, 1.0, 0.3402], ["H", 0.1667, 0.1667, 0.3402], ["H", 0.3333, 0.5, 0.3402], ["H", 0.5, 0.8333, 0.3402], ["H", 0.6667, 0.6667, 0.3402], ["H", 0.6667, 0.1667, 0.3402], ["H", 0.8333, 0.5, 0.3402], ["H", 0.0, 0.8333, 0.3402], ["H", 1.0, 0.3333, 0.3402], ["Ga", 0.0094, 0.499, 0.9957], ["Ga", 0.1731, 0.8321, 0.9961], ["Ga", 0.0057, 0.9951, 0.0004], ["Ga", 0.1661, 0.3276, 0.0041], ["Ga", 0.3359, 0.662, 0.0003], ["Ga", 0.3335, 0.1675, 0.0004], ["Ga", 0.4966, 0.4995, 0.9984], ["Ga", 0.6659, 0.8315, 0.0058], ["Ga", 0.504, 0.0013, 0.0001], ["Ga", 0.6701, 0.3305, 0.0011], ["Ga", 0.8385, 0.6731, 0.9986], ["Ga", 0.8359, 0.1685, 0.0016], ["N", 0.1714, 0.6667, 0.0125], ["N", 0.3371, 0.0015, 0.0123], ["N", 0.1664, 0.1596, 0.0157], ["N", 0.3335, 0.496, 0.0148], ["N", 0.5003, 0.8332, 0.014], ["N", 0.5033, 0.336, 0.0125], ["N", 0.6652, 0.6634, 0.0133], ["N", 0.8364, 0.9986, 0.0128], ["N", 0.6695, 0.1659, 0.0159], ["N", 0.8391, 0.503, 0.0106], ["N", 0.0071, 0.8304, 0.0137], ["N", 0.001, 0.3326, 0.0143], ["Ga", 0.1665, 0.6669, 0.054], ["Ga", 0.3328, 0.9994, 0.0543], ["Ga", 0.1667, 0.1652, 0.0562], ["Ga", 0.3339, 0.5001, 0.0557], ["Ga", 0.4985, 0.8336, 0.0558], ["Ga", 0.5003, 0.3338, 0.0546], ["Ga", 0.6664, 0.6643, 0.0554], ["Ga", 0.8353, 0.0014, 0.0556], ["Ga", 0.6665, 0.1664, 0.0561], ["Ga", 0.8355, 0.501, 0.0537], ["Ga", 0.0019, 0.8326, 0.0547], ["Ga", 0.9999, 0.3345, 0.0554], ["N", 0.0, 0.5, 0.0688], ["N", 0.1667, 0.8333, 0.0688], ["N", 0.0, 0.0, 0.0688], ["N", 0.1667, 0.3333, 0.0688], ["N", 0.3333, 0.6667, 0.0688], ["N", 0.3333, 0.1667, 0.0688], ["N", 0.5, 0.5, 0.0688], ["N", 0.6667, 0.8333, 0.0688], ["N", 0.5, 0.0, 0.0688], ["N", 0.6667, 0.3333, 0.0688], ["N", 0.8333, 0.6667, 0.0688], ["N", 0.8333, 0.1667, 0.0688], ["Ga", 0.0, 0.5, 0.1104], ["Ga", 0.1667, 0.8333, 0.1104], ["Ga", 0.0, 0.0, 0.1104], ["Ga", 0.1667, 0.3333, 0.1104], ["Ga", 0.3333, 0.6667, 0.1104], ["Ga", 0.3333, 0.1667, 0.1104], ["Ga", 0.5, 0.5, 0.1104], ["Ga", 0.6667, 0.8333, 0.1104], ["Ga", 0.5, 0.0, 0.1104], ["Ga", 0.6667, 0.3333, 0.1104], ["Ga", 0.8333, 0.6667, 0.1104], ["Ga", 0.8333, 0.1667, 0.1104], ["N", 0.1667, 0.6667, 0.124], ["N", 0.3333, 1.0, 0.124], ["N", 0.1667, 0.1667, 0.124], ["N", 0.3333, 0.5, 0.124], ["N", 0.5, 0.8333, 0.124], ["N", 0.5, 0.3333, 0.124], ["N", 0.6667, 0.6667, 0.124], ["N", 0.8333, 1.0, 0.124], ["N", 0.6667, 0.1667, 0.124], ["N", 0.8333, 0.5, 0.124], ["N", 0.0, 0.8333, 0.124], ["N", 1.0, 0.3333, 0.124], ["Ga", 0.1667, 0.6667, 0.1656], ["Ga", 0.3333, 1.0, 0.1656], ["Ga", 0.1667, 0.1667, 0.1656], ["Ga", 0.3333, 0.5, 0.1656], ["Ga", 0.5, 0.8333, 0.1656], ["Ga", 0.5, 0.3333, 0.1656], ["Ga", 0.6667, 0.6667, 0.1656], ["Ga", 0.8333, 1.0, 0.1656], ["Ga", 0.6667, 0.1667, 0.1656], ["Ga", 0.8333, 0.5, 0.1656], ["Ga", 0.0, 0.8333, 0.1656], ["Ga", 1.0, 0.3333, 0.1656], ["N", 0.0, 0.5, 0.1792], ["N", 0.1667, 0.8333, 0.1792], ["N", 0.0, 0.0, 0.1792], ["N", 0.1667, 0.3333, 0.1792], ["N", 0.3333, 0.6667, 0.1792], ["N", 0.3333, 0.1667, 0.1792], ["N", 0.5, 0.5, 0.1792], ["N", 0.6667, 0.8333, 0.1792], ["N", 0.5, 0.0, 0.1792], ["N", 0.6667, 0.3333, 0.1792], ["N", 0.8333, 0.6667, 0.1792], ["N", 0.8333, 0.1667, 0.1792], ["Ga", 0.0, 0.5, 0.2208], ["Ga", 0.1667, 0.8333, 0.2208], ["Ga", 0.0, 0.0, 0.2208], ["Ga", 0.1667, 0.3333, 0.2208], ["Ga", 0.3333, 0.6667, 0.2208], ["Ga", 0.3333, 0.1667, 0.2208], ["Ga", 0.5, 0.5, 0.2208], ["Ga", 0.6667, 0.8333, 0.2208], ["Ga", 0.5, 0.0, 0.2208], ["Ga", 0.6667, 0.3333, 0.2208], ["Ga", 0.8333, 0.6667, 0.2208], ["Ga", 0.8333, 0.1667, 0.2208], ["N", 0.1667, 0.6667, 0.2344], ["N", 0.3333, 1.0, 0.2344], ["N", 0.1667, 0.1667, 0.2344], ["N", 0.3333, 0.5, 0.2344], ["N", 0.5, 0.8333, 0.2344], ["N", 0.5, 0.3333, 0.2344], ["N", 0.6667, 0.6667, 0.2344], ["N", 0.8333, 1.0, 0.2344], ["N", 0.6667, 0.1667, 0.2344], ["N", 0.8333, 0.5, 0.2344], ["N", 0.0, 0.8333, 0.2344], ["N", 1.0, 0.3333, 0.2344], ["H", 0.3333, 1.0, 0.256], ["H", 0.1667, 0.1667, 0.256], ["H", 0.3333, 0.5, 0.256], ["H", 0.5, 0.8333, 0.256], ["H", 0.6667, 0.6667, 0.256], ["H", 0.6667, 0.1667, 0.256], ["H", 0.8333, 0.5, 0.256], ["H", 0.0, 0.8333, 0.256], ["H", 1.0, 0.3333, 0.256], ["O", 0.4891, 0.618, 0.6731], ["Nd", 0.5457, 0.0486, 0.7762], ["B", 0.4446, 0.5856, 0.646], ["O", 0.0338, 0.5326, 0.6367], ["B", 0.7015, 0.0331, 0.7043], ["B", 0.2212, 0.2302, 0.9508], ["O", 0.1107, 0.2722, 0.6355], ["O", 0.4247, 0.4406, 0.7759], ["O", 0.8908, 0.6073, 0.7577], ["B", 0.6747, 0.1596, 0.9609], ["Nd", 0.1945, 0.9933, 0.9216], ["O", 0.798, 0.0913, 0.7634], ["O", 0.9981, 0.9697, 0.9614], ["O", 0.582, 0.0133, 0.7233], ["O", 0.2711, 0.8735, 0.8543], ["O", 0.8525, 0.0803, 0.9063], ["O", 0.3099, 0.486, 0.7402], ["O", 0.2081, 0.1261, 0.7903], ["O", 0.1961, 0.8356, 0.9578], ["B", 0.604, 0.8578, 0.8117], ["B", 0.8861, 0.8506, 0.9494], ["O", 0.0251, 0.8116, 0.8528], ["Nd", 0.1704, 0.3497, 0.7823], ["B", 0.4178, 0.4579, 0.7472], ["O", 0.6536, 0.2745, 0.9629], ["O", 0.5254, 0.4329, 0.8832], ["O", 0.8203, 0.1745, 0.6346], ["Nd", 0.2771, 0.2867, 0.8747], ["Nd", 0.8662, 0.5306, 0.8673], ["O", 0.901, 0.9414, 0.8521], ["Nd", 0.462, 0.0922, 0.8539], ["O", 0.4208, 0.5383, 0.8593], ["O", 0.845, 0.868, 0.9231], ["O", 0.3085, 0.1835, 0.9614], ["B", 0.025, 0.3874, 0.8749], ["O", 0.0198, 0.27, 0.745], ["B", 0.1839, 0.0568, 0.714], ["O", 0.1242, 0.7812, 0.8953], ["O", 0.0514, 0.4907, 0.959], ["O", 0.8237, 0.7221, 0.9619], ["B", 0.1621, 0.0289, 0.7669], ["O", 0.4617, 0.4838, 0.6331], ["Nd", 0.6675, 0.4896, 0.7696], ["Nd", 0.2599, 0.9753, 0.6612], ["B", 0.3817, 0.5461, 0.9484], ["O", 0.7309, 0.977, 0.8069], ["O", 0.1515, 0.5337, 0.7148], ["B", 0.5379, 0.5335, 0.8647], ["O", 0.6682, 0.6092, 0.8509], ["O", 0.3698, 0.9181, 0.6962], ["O", 0.7754, 0.4464, 0.8206], ["O", 0.4073, 0.7786, 0.8948], ["O", 0.4321, 0.9458, 0.6355], ["O", 0.1079, 0.8922, 0.7705], ["O", 0.4675, 0.4947, 0.9591], ["Nd", 0.9921, 0.7005, 0.7989], ["B", 0.7112, 0.312, 0.811], ["O", 0.1859, 0.2076, 0.9231], ["B", 0.7828, 0.9429, 0.9121], ["O", 0.6723, 0.193, 0.8274], ["O", 0.2309, 0.3951, 0.693], ["O", 0.1761, 0.0974, 0.7416], ["B", 0.0437, 0.1408, 0.648], ["B", 0.4376, 0.9641, 0.7213], ["O", 0.6925, 0.9189, 0.6384], ["O", 0.8585, 0.6771, 0.7], ["O", 0.0919, 0.6147, 0.8354], ["B", 0.1465, 0.8242, 0.8674], ["Nd", 0.0614, 0.6949, 0.7218], ["O", 0.1035, 0.78, 0.6304], ["O", 0.0182, 0.0138, 0.6351], ["B", 0.1119, 0.5338, 0.8153], ["O", 0.0745, 0.5293, 0.788], ["B", 0.546, 0.8729, 0.8912], ["O", 0.482, 0.8561, 0.8082], ["B", 0.091, 0.6687, 0.6472], ["B", 0.2325, 0.4742, 0.7154], ["O", 0.1196, 0.0265, 0.8772], ["B", 0.8079, 0.5418, 0.692], ["Nd", 0.4824, 0.827, 0.6706], ["O", 0.9523, 0.1761, 0.8052], ["O", 0.5627, 0.028, 0.9626], ["Nd", 0.9986, 0.3514, 0.6807], ["O", 0.3819, 0.6591, 0.9629], ["O", 0.6826, 0.4797, 0.6756], ["O", 0.5082, 0.451, 0.7287], ["O", 0.8268, 0.1587, 0.7146], ["O", 0.8112, 0.1833, 0.9624], ["O", 0.7059, 0.9065, 0.7016], ["O", 0.2957, 0.1436, 0.6977], ["B", 0.686, 0.6862, 0.8259], ["O", 0.3859, 0.0734, 0.8055], ["O", 0.5997, 0.7453, 0.8246], ["Nd", 0.2168, 0.6686, 0.9271], ["O", 0.3423, 0.182, 0.6374], ["O", 0.678, 0.0687, 0.6743], ["O", 0.1399, 0.7061, 0.6736], ["O", 0.7915, 0.6352, 0.6364], ["O", 0.7596, 0.4149, 0.9053], ["O", 0.6413, 0.8586, 0.9079], ["Nd", 0.863, 0.8689, 0.6784], ["B", 0.3083, 0.1361, 0.8097], ["O", 0.4025, 0.1514, 0.8994], ["O", 0.2965, 0.4941, 0.926], ["Nd", 0.4218, 0.365, 0.6795], ["O", 0.0852, 0.9304, 0.7022], ["O", 0.0726, 0.294, 0.8768], ["O", 0.6668, 0.2887, 0.7826], ["O", 0.8791, 0.4751, 0.6975], ["O", 0.368, 0.9545, 0.7454], ["O", 0.0711, 0.4949, 0.8942], ["Nd", 0.8342, 0.1102, 0.8534], ["B", 0.0101, 0.9321, 0.8607], ["O", 0.9889, 0.1244, 0.6743], ["Nd", 0.0166, 0.298, 0.9286], ["B", 0.7177, 0.4989, 0.6463], ["B", 0.8873, 0.1777, 0.741], ["O", 0.906, 0.3467, 0.8601], ["O", 0.3309, 0.2101, 0.8344], ["Nd", 0.562, 0.352, 0.9243], ["Nd", 0.3485, 0.6962, 0.8465], ["B", 0.7336, 0.0561, 0.6488], ["O", 0.5877, 0.9676, 0.8691], ["B", 0.8388, 0.0874, 0.791], ["O", 0.3847, 0.6562, 0.6331], ["O", 0.7632, 0.6863, 0.8041], ["O", 0.1977, 0.4816, 0.8238], ["O", 0.1537, 0.2841, 0.9663], ["O", 0.6749, 0.3785, 0.6325]]}, "definitions": "The barrier for holes is the channel's valence edge less the insulator's, and that for electrons is the insulator's conduction edge less the channel's. By our own rule, the glass's valence edge passes over one filled level for every 20 anions, which in oxides usually puts it 0.2 to 0.7 eV under the highest, and with nitrogen can put it further. Its conduction edge passes over up to as many empty levels that are spread over fewer than ten atoms.", "run_times": ["r²SCAN and HSE06 on the channel's crystal in our DFT code (4 atoms): 11 s on 16 vCPUs (Intel Xeon).", "melt, quench and vibrations of the glass with PET-MAD, 6 runs (115 atoms): 2,165 to 6,519 s each on 4 vCPUs (AMD EPYC).", "r²SCAN relaxation of the glass in our DFT code, 6 runs (115 atoms): 483 to 1,051 s each on 16 vCPUs (Intel Xeon).", "levels of the glass in our DFT code, once with HSE06 and twice with dielectric-dependent PBE0, 6 runs (115 atoms): 318 to 450 s each on 16 vCPUs (Intel Xeon).", "melt and quench of the insulator on the channel with PET-MAD, 10 runs (297 atoms): 1,228 to 1,714 s each on 16 vCPUs (AMD EPYC).", "r²SCAN relaxation of the stack in our DFT code, 10 runs (387 atoms): 677 to 1,624 s each on 16 vCPUs (Intel Xeon)."]}